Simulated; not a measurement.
{"formula": "MgZn", "space_group": "Pm-3m", "property": "Bader charges", "method": {"name": "r²SCAN, with Bader's analysis of the density", "program": "our DFT code", "known_error": "In our tests on over 100 crystals, our DFT code's and VASP's mean charges of an element differed by 0.01 e in the median, and by about 0.3 e at most, in perchlorates, where our DFT code's match a calculation with all the electrons."}, "notes": ["A Bader charge is not an oxidation state: in a salt it's usually smaller, and in an alloy it also counts how the atoms share the space.", "Our own script averages the atoms' charges, and gives any maximum of the density on a bond between two like atoms of a non-metal or metalloid to those atoms.", "Electrons between the atoms, as in an electride, count as an atom's unless the density has a maximum there."], "values": {"mean_charges_e": {"Mg": 1.54, "Zn": -1.54}, "mean_basin_volumes_Å3": {"Mg": 6.4, "Zn": 28.3}}, "structure": {"cell": {"a": 3.262}, "sites": [["Mg", "1a", 0, 0, 0], ["Zn", "1b", 0.5, 0.5, 0.5]], "relaxed_in": "r²SCAN", "starting_structure": "a calculated one from the Alexandria database"}, "ground_state": {"method": "r²SCAN", "program": "our DFT code", "energy_above_hull_meV_per_atom": 55, "magnetic_order": "none"}, "notes_on_the_results": {"notes": ["The remaining notes are on the crystal's structure and ground state.", "The crystal's relaxation began in space group P4/mmm with 2 atoms in the primitive cell, and ended within 0.03 Å of the higher symmetry of space group Pm-3m.", "Another structure of this formula, one built by analogy with a form of MgCo, in space group Fd-3m, lies 53 meV per atom below the crystal."]}, "run_times": {"this_property": ["Our DFT code, r²SCAN single point with Bader charges (2 atoms, 5,600 k-points): 9 s on 4 vCPUs (Intel Xeon)."]}}